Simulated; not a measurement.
{"formula": "Ge3N4", "space_group": "Fd-3m", "property": "the elastic constants, and the bulk, shear and Young's moduli", "method": {"name": "small strains, starting from the crystal as relaxed in RPBE", "program": "our DFT code", "run_in": "RPBE", "as_run": ["Our DFT code strained the relaxed crystal, in RPBE."], "in_general": "The cell is strained slightly along each independent direction, its atoms are relaxed, and the elastic constants are read from the stresses, in the ground state's own method and magnetic order. The moduli are Hill's means for a dense polycrystal at 0 K. They say how a perfect crystal gives at first, and nothing of when it yields or breaks. Our DFT code, VASP or ABINIT gives the forces and stresses, and our own scripts fit the constants to them. Outside our DFT code they also relax the atoms, and they correct VASP's stress for its cutoff."}, "notes": ["Our DFT code strained the relaxed crystal, in RPBE."], "values": {"bulk_modulus_in_GPa": 200, "shear_modulus_in_GPa": 151, "Young's_modulus_in_GPa": 362}, "structure": {"origin_choice": 2, "cell": {"a": 8.367}, "sites": [["Ge", "8a", 0.125, 0.125, 0.125], ["Ge", "16d", 0.5, 0.5, 0.5], ["N", "32e", 0.2583, 0.2583, 0.2583]], "relaxed_in": "RPBE", "starting_structure": "a calculated one from the Materials Project"}, "notes_on_the_results": {"notes": ["Elastic constants in GPa (atoms relaxed under strains of about 1%): C₁₁ = 328, C₁₂ = 136, C₄₄ = 205.", "A polycrystal, by Hill's mean: bulk modulus 200 GPa, shear modulus 151 GPa, Young's modulus 362 GPa, Poisson's ratio 0.20."]}, "run_times": {"this_calculation": ["Our DFT code, RPBE relaxation in a fixed cell for the elastic constants, 2 runs (14 atoms, 5×5×5 k-mesh, 4 steps): 18 to 19 s each on 4 vCPUs (AMD EPYC)."]}}